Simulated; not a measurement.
{"formula": "KNaTcBr6", "space_group": "P-31c", "property": "magnetic ground state among collinear orders", "method": {"name": "r²SCAN+rVV10", "program": "dft", "known_error": "On insulators without a U in our tests, it told rightly whether a magnet has a net moment or is an antiferromagnet in 124 of 135, missed measured ordered moments by 0.4 μB on average, and gave an order to 9 of 22 that really have none. Its competing phases and elements may have used any of our builds. Put on one zero, their energies agreed within 0.13 meV per atom in nine of ten, but about one magnetic run in fifty ended in another state."}, "notes": ["The moments are spins alone, and a site's is that within a sphere whose radius is about 0.4 of its atom's shortest bond. That holds only a third to three quarters of a 4d or 5d ion's spin.", "Without a U, the gap in r²SCAN+rVV10 of a compound with moments on an open d shell can be several times too narrow."], "caution": "Some of these results are doubtful; see the notes after them.", "values": {"magnetic_order": "antiferromagnetic", "kind_of_order_is_decided_in_this_method": true, "net_moment_μB_per_formula_unit": 0.0, "site_moments_μB": {"Tc": [2.2, -2.2], "Br": [0.03, -0.03]}, "list_of_orders": [{"order": "the ground state's order (spins opposed in 2/3 of the Tc–Tc pairs at 7.19 Å and 2/3 at 7.72 Å)", "energy_meV_per_magnetic_atom": -3.4}, {"order": "spins opposed in 2/3 of the Tc–Tc pairs at 7.19 Å and half at 7.72 Å", "energy_meV_per_magnetic_atom": -3.2}, {"order": "spins opposed in 2/3 of the Tc–Tc pairs at 7.19 Å and 1/3 at 7.72 Å", "energy_meV_per_magnetic_atom": -3.0}, {"order": "spins opposed in none of the Tc–Tc pairs at 7.19 Å and all at 7.72 Å", "energy_meV_per_magnetic_atom": -1.3}, {"order": "parallel spins", "energy_meV_per_magnetic_atom": 0}]}, "structure": {"cell": {"a": 7.188, "c": 13.011}, "sites": [["K", "2b", 0, 0, 0], ["Na", "2c", "1/3", "2/3", 0.25], ["Tc", "2d", "2/3", "1/3", 0.25], ["Br", "12i", 0.0411, 0.3901, 0.6367]], "relaxed_in": "r²SCAN+rVV10", "starting_structure": "a calculated one from the Alexandria database"}, "ground_state": {"method": "r²SCAN+rVV10", "program": "dft", "energy_above_hull_meV_per_atom": 44}, "notes_on_the_results": {"notes": ["By their coarse meshes of k-points, the list's energies can be several meV off.", "Spins are opposed in 2/3 of the Tc–Tc pairs at 7.19 Å and in 2/3 at 7.72 Å. The spins form alternating (110) layers, 3.6 Å apart. With its spins parallel, the net moment is 3.00 μB per formula unit, which counts the spin outside the spheres too.", "This is the lowest state found from seven collinear starts. The list's distances and energies, per Tc, are from rougher runs with fewer k-points, on the structure relaxed from parallel spins. With the full k-points, and relaxed only where that promised a gain, this state lies 3.4 meV per Tc below parallel spins. Relaxing this order promised next to no gain, so its structure is the one to which the parallel start relaxed. The list leaves out further states, from −0.6 up."]}}